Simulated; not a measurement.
{"material": "amorphous SiO₂/largely crystalline HfO₂ with an oxide layer of 75% Dy and 25% Ba", "family": "dipole layers between amorphous silica and largely crystalline hafnia", "design": {"dopant": "Dy", "codopant": "Ba", "share": 25}, "added_cations_1e14_per_cm2": {"Ba": 1.81, "Dy": 5.44}, "method": "Learned potentials made this structure. NEP89 quenched the two films, and PET-MAD relaxed them, and then, with every mass set to 25 u, melted the middle of the stack at 5000 K, held it at 3200 K for 4.5 ps, cooled it to 1400 K in 9 ps and then to 100 K, and relaxed it. r²SCAN in our DFT code at 500 eV (PAW, Γ point, dipole correction) then relaxed it for up to 12 steps, towards 0.12 eV/Å. Atoms tagged 0 stayed where the potentials put them, and those tagged 2 moved as one body. The undoped stacks' and crystalline oxides' values were calculated beforehand in our DFT code, with the same PAW files. A threshold shift is the vacuum step of a blank, which is the same stack with a layer of HfO₂, less this stack's. The learned potential is poor for open 4f shells, so it melted Y in place of Dy, and only the DFT relaxation tells the two apart. There Dy is trivalent, with its 4f electrons held in the core, so their levels are left out of the gap.", "check_against_measurements": "This method missed its check: for six elements, differences between mean shifts were 0.32 V off, where 0.25 was allowed and predicting no change gives 0.44. That supports a large change's direction, and not its size. The other quantities are unchecked. No measured shift was compared for Ba. Measured with Dy alone, in other stacks: about −0.25 V from a 1 nm cap, of which an unknown share reached the interface (Van Elshocht et al., Journal of Vacuum Science and Technology B 27, 209, 2009).", "limits": "There is no silicon channel, gate metal or fixed charge, and the layer was put at the interface by hand. The potentials have no explicit long-range electrostatics. PET-MAD's energies favour large dipoles more than r²SCAN's do, so it probably exaggerates differences between layers. The slab's free faces can set its gap. The melt's height is fixed by an assumed volume for each oxide, which the added thickness mostly repeats.", "note": "This is one small glass. Its step scatters from glass to glass by 0.6 to 1.2 V, depending on the layer, so only the mean of many is a prediction. A state's shares are as our DFT code divides it among the atoms, and another division would give other shares.", "caution": "Some of these results are doubtful; see the notes after them.", "zero_of_the_shifts": "The blank only adds HfO₂ to HfO₂, which should shift nothing, yet its vacuum step lies 0.26 ± 0.05 V from that of the stack with no layer, for an unknown cause. So the zero of these shifts is unsure by about that much, and those from the blank were mostly more negative than the measured ones.", "threshold_shift_of_all_cells_V": {"mean": -0.667, "standard_error": 0.075, "cells": 128, "mean_from_the_stack_with_no_layer": -0.402}, "r2SCAN": {"vacuum_step_hafnia_less_silica_eV": -0.26, "slab_gap_eV": 4.091, "highest_filled_state_shares": {"Si": 0.03, "O": 0.94, "Hf": 0.01, "Dy": 0.02, "Ba": 0.0}, "lowest_empty_state_shares": {"Si": 0.0, "O": 0.48, "Hf": 0.52, "Dy": 0.0, "Ba": 0.0}, "threshold_shift_V": -0.136, "largest_force_left_eV_per_angstrom": 0.088, "dopants": {"Ba": {"effective_coordination_number": 7.29, "oxygen_bond_angstrom": 2.789, "share_of_its_oxygens_on_Si": 0.8, "share_of_its_oxygens_on_Hf": 0.33}, "Dy": {"effective_coordination_number": 5.2, "oxygen_bond_angstrom": 2.257, "share_of_its_oxygens_on_Si": 0.59, "share_of_its_oxygens_on_Hf": 0.59}}, "Si_O_Si_bridges": 39, "oxygens_on_one_Si": 18, "O_O_bonds": 0}, "structure_from_the_learned_potentials": {"cell_angstrom": [10.5, 10.5, 30.0], "elements": "Si O O Si Si Si Si O O Si Si O Si O O O O O O Si O O Si O O O O Si O Si O Si O O O O O O Si O O O Si O Si O Si Si O Si O Si Si O O Si O O O O O O O Si O Si O O O O O O O O O O Hf O O O O O O Hf Hf O Hf Hf Hf Hf O Hf O O Hf Hf Hf O O O O O O Hf Hf O O O O O O O Hf O O Hf O O O O O Hf O Hf O O O O O O O Hf O Hf O Hf Hf O O O Hf O Hf Hf O O Dy O Dy Dy O O Dy Ba O Dy O Dy Ba O O O O", "tags": "1110011111001010100011011001101010001010101110000111001010011011011101011112112112111111121112112111212211211121221112212111221212211211211122111111111111111111111", "positions_angstrom": [[7.065, 4.144, 12.195], [3.458, 2.528, 10.686], [10.049, 4.546, 17.604], [3.596, 3.694, 6.485], [5.059, 10.08, 8.305], [4.791, 5.785, 11.49], [2.142, 6.677, 11.893], [5.953, 0.554, 12.436], [0.02, 4.128, 14.291], [9.924, 9.848, 10.998], [6.963, 6.134, 8.072], [6.933, 4.547, 8.363], [7.25, 10.156, 12.311], [4.485, 0.013, 5.094], [4.669, 4.758, 10.295], [4.47, 0.942, 7.608], [7.539, 3.585, 10.754], [0.477, 1.61, 7.752], [4.698, 9.013, 7.157], [1.615, 8.083, 6.944], [4.771, 7.302, 11.004], [10.147, 5.71, 9.232], [4.222, 6.594, 6.438], [0.162, 4.188, 11.453], [6.254, 5.6, 12.182], [10.227, 4.294, 7.094], [6.672, 10.283, 8.471], [4.135, 6.707, 16.608], [2.43, 8.267, 11.853], [5.058, 1.201, 6.091], [9.524, 2.2, 12.902], [3.952, 9.093, 5.693], [10.062, 0.016, 9.558], [4.401, 7.62, 5.157], [2.312, 8.982, 5.734], [0.42, 6.954, 6.871], [9.854, 8.297, 11.187], [8.428, 6.353, 7.37], [4.295, 3.321, 9.579], [5.656, 6.439, 7.18], [3.567, 8.26, 16.262], [4.059, 3.789, 8.032], [1.919, 9.587, 12.687], [3.206, 0.022, 12.843], [7.099, 3.194, 9.239], [4.502, 2.638, 5.641], [7.608, 0.792, 7.572], [0.862, 3.185, 7.569], [8.03, 2.126, 8.444], [5.883, 8.211, 10.268], [8.617, 0.144, 11.614], [0.745, 4.846, 10.077], [9.959, 5.845, 7.61], [2.048, 3.235, 6.468], [7.755, 9.64, 13.793], [10.395, 0.1, 8.005], [6.768, 7.236, 9.303], [1.39, 3.783, 8.995], [3.802, 5.15, 5.836], [4.826, 9.355, 9.719], [2.845, 5.687, 16.557], [8.996, 0.065, 7.143], [1.07, 6.365, 13.004], [2.254, 2.201, 15.649], [0.916, 9.347, 7.744], [9.883, 3.719, 12.847], [5.685, 2.468, 9.46], [6.795, 8.769, 11.496], [6.688, 1.162, 6.256], [1.892, 5.94, 10.483], [2.917, 7.122, 7.352], [3.506, 5.844, 12.528], [4.99, 6.268, 15.269], [1.761, 3.374, 19.984], [6.712, 8.221, 20.469], [6.781, 0.277, 24.906], [5.592, 2.741, 18.684], [0.549, 8.627, 20.182], [8.711, 6.054, 23.266], [1.407, 0.866, 20.61], [2.077, 10.082, 18.054], [9.975, 4.013, 22.524], [0.236, 6.571, 15.603], [9.048, 6.315, 16.635], [9.474, 2.87, 16.267], [5.346, 3.434, 16.921], [8.699, 1.051, 18.943], [2.485, 8.69, 19.664], [0.262, 2.361, 21.575], [5.308, 5.854, 23.775], [9.12, 7.484, 21.187], [5.581, 2.411, 22.147], [3.908, 5.325, 20.056], [3.621, 9.445, 23.734], [5.696, 9.963, 20.194], [10.386, 5.929, 21.976], [7.647, 7.632, 22.559], [4.019, 1.38, 18.338], [10.036, 7.705, 17.802], [6.598, 4.35, 19.685], [6.693, 4.855, 24.749], [4.542, 9.141, 18.808], [0.413, 7.554, 23.03], [5.541, 9.896, 23.715], [8.703, 4.379, 19.197], [4.516, 2.743, 20.546], [7.455, 2.72, 22.816], [6.169, 6.186, 21.94], [10.306, 5.316, 20.059], [3.324, 7.81, 21.272], [2.033, 2.517, 22.65], [9.011, 10.131, 20.353], [2.785, 0.588, 22.478], [6.106, 7.924, 23.886], [2.932, 3.103, 14.451], [5.719, 6.195, 19.798], [7.999, 6.34, 18.696], [6.426, 0.309, 22.098], [4.667, 4.14, 22.752], [8.186, 4.554, 15.819], [3.554, 6.585, 24.277], [3.035, 4.188, 21.447], [1.3, 9.223, 14.129], [8.932, 8.267, 19.294], [8.589, 9.311, 23.177], [9.933, 0.845, 22.621], [8.003, 2.808, 17.962], [8.945, 2.441, 24.855], [0.665, 1.858, 15.355], [1.881, 5.68, 22.243], [4.501, 1.331, 23.302], [7.842, 9.673, 15.976], [2.152, 7.25, 18.472], [8.223, 0.969, 23.736], [10.412, 1.579, 17.989], [10.245, 9.343, 21.932], [8.347, 4.096, 23.95], [9.192, 2.62, 20.275], [3.94, 10.404, 21.022], [8.062, 9.733, 18.033], [2.504, 7.712, 23.033], [1.499, 9.644, 22.782], [4.127, 10.206, 17.081], [1.889, 1.552, 18.694], [8.448, 1.316, 15.658], [6.594, 1.101, 19.415], [10.043, 0.46, 14.04], [0.693, 10.419, 11.948], [1.651, 5.141, 18.437], [4.227, 1.879, 12.599], [5.08, 6.553, 17.926], [3.077, 0.813, 15.762], [1.1, 8.52, 16.391], [9.132, 7.186, 13.233], [9.827, 9.58, 15.755], [1.85, 5.192, 14.622], [6.062, 3.316, 13.168], [6.099, 4.38, 15.256], [4.911, 8.627, 13.863], [2.11, 2.989, 17.118], [7.823, 7.627, 15.787], [5.804, 10.056, 16.055], [8.464, 4.615, 12.863]]}, "structure_after_r2SCAN": {"cell_angstrom": [10.5, 10.5, 30.0], "elements": "Si O O Si Si Si Si O O Si Si O Si O O O O O O Si O O Si O O O O Si O Si O Si O O O O O O Si O O O Si O Si O Si Si O Si O Si Si O O Si O O O O O O O Si O Si O O O O O O O O O O Hf O O O O O O Hf Hf O Hf Hf Hf Hf O Hf O O Hf Hf Hf O O O O O O Hf Hf O O O O O O O Hf O O Hf O O O O O Hf O Hf O O O O O O O Hf O Hf O Hf Hf O O O Hf O Hf Hf O O Dy O Dy Dy O O Dy Ba O Dy O Dy Ba O O O O", "tags": "1110011111001010100011011001101010001010101110000111001010011011011101011112112112111111121112112111212211211121221112212111221212211211211122111111111111111111111", "positions_angstrom": [[7.089, 4.114, 12.176], [3.445, 2.493, 10.651], [10.111, 4.394, 17.52], [3.596, 3.694, 6.485], [5.059, 10.08, 8.305], [4.83, 5.748, 11.488], [2.176, 6.62, 11.873], [6.005, 0.54, 12.437], [0.068, 4.003, 14.259], [9.949, 9.794, 10.957], [6.963, 6.134, 8.072], [6.933, 4.547, 8.363], [7.273, 10.109, 12.292], [4.485, 0.013, 5.094], [4.707, 4.71, 10.306], [4.47, 0.942, 7.608], [7.568, 3.583, 10.732], [0.477, 1.61, 7.752], [4.698, 9.013, 7.157], [1.615, 8.083, 6.944], [4.778, 7.252, 10.972], [10.145, 5.697, 9.234], [4.222, 6.594, 6.438], [0.15, 4.136, 11.435], [6.301, 5.583, 12.167], [10.227, 4.294, 7.094], [6.672, 10.283, 8.471], [4.186, 6.605, 16.533], [2.454, 8.205, 11.787], [5.058, 1.201, 6.091], [9.515, 2.111, 12.883], [3.952, 9.093, 5.693], [10.068, 0.03, 9.551], [4.401, 7.62, 5.157], [2.312, 8.982, 5.734], [0.42, 6.954, 6.871], [9.882, 8.24, 11.099], [8.428, 6.353, 7.37], [4.297, 3.297, 9.57], [5.656, 6.439, 7.18], [3.61, 8.153, 16.185], [4.059, 3.789, 8.032], [1.97, 9.529, 12.623], [3.263, -0.047, 12.746], [7.098, 3.192, 9.23], [4.502, 2.638, 5.641], [7.608, 0.792, 7.572], [0.862, 3.185, 7.569], [8.03, 2.126, 8.444], [5.871, 8.191, 10.251], [8.644, 0.069, 11.592], [0.737, 4.822, 10.076], [9.959, 5.845, 7.61], [2.048, 3.235, 6.468], [7.788, 9.547, 13.746], [10.395, 0.1, 8.005], [6.777, 7.23, 9.296], [1.39, 3.783, 8.995], [3.802, 5.15, 5.836], [4.815, 9.338, 9.709], [2.901, 5.582, 16.476], [8.996, 0.065, 7.143], [1.108, 6.305, 12.982], [2.31, 2.078, 15.541], [0.916, 9.347, 7.744], [9.889, 3.625, 12.829], [5.691, 2.452, 9.448], [6.78, 8.741, 11.475], [6.688, 1.162, 6.256], [1.91, 5.884, 10.469], [2.917, 7.122, 7.352], [3.54, 5.8, 12.516], [5.044, 6.183, 15.192], [1.83, 3.243, 19.876], [6.762, 8.075, 20.389], [6.849, 0.133, 24.805], [5.648, 2.608, 18.596], [0.609, 8.497, 20.077], [8.779, 5.909, 23.164], [1.479, 0.734, 20.504], [2.132, 9.948, 17.956], [10.043, 3.869, 22.423], [0.288, 6.428, 15.531], [9.1, 6.172, 16.561], [9.539, 2.736, 16.181], [5.388, 3.325, 16.844], [8.756, 0.908, 18.849], [2.554, 8.56, 19.573], [0.33, 2.219, 21.485], [5.377, 5.709, 23.674], [9.191, 7.341, 21.093], [5.644, 2.281, 22.06], [4.004, 5.172, 19.957], [3.69, 9.301, 23.632], [5.774, 9.826, 20.109], [10.454, 5.787, 21.885], [7.716, 7.487, 22.458], [4.053, 1.273, 18.242], [10.116, 7.547, 17.717], [6.67, 4.201, 19.596], [6.762, 4.711, 24.648], [4.606, 9.036, 18.718], [0.482, 7.41, 22.928], [5.609, 9.752, 23.614], [8.77, 4.228, 19.104], [4.583, 2.584, 20.457], [7.523, 2.576, 22.715], [6.242, 6.029, 21.835], [10.362, 5.179, 19.962], [3.395, 7.669, 21.172], [2.101, 2.372, 22.549], [9.078, 10.0, 20.258], [2.854, 0.444, 22.377], [6.175, 7.78, 23.784], [2.966, 2.995, 14.339], [5.812, 6.061, 19.705], [8.057, 6.204, 18.616], [6.495, 0.165, 21.997], [4.735, 3.996, 22.651], [8.233, 4.421, 15.762], [3.623, 6.441, 24.176], [3.109, 4.053, 21.342], [1.375, 9.154, 14.068], [9.028, 8.124, 19.209], [8.658, 9.167, 23.076], [10.002, 0.701, 22.52], [8.071, 2.67, 17.869], [9.014, 2.296, 24.754], [0.733, 1.697, 15.248], [1.95, 5.535, 22.142], [4.57, 1.187, 23.201], [7.892, 9.511, 15.917], [2.224, 7.115, 18.4], [8.292, 0.825, 23.635], [10.473, 1.447, 17.894], [10.314, 9.203, 21.845], [8.416, 3.952, 23.849], [9.261, 2.475, 20.174], [4.013, 10.25, 20.932], [8.14, 9.583, 17.951], [2.573, 7.568, 22.932], [1.568, 9.499, 22.68], [4.176, 10.083, 17.002], [1.941, 1.427, 18.596], [8.532, 1.154, 15.616], [6.652, 0.96, 19.295], [10.074, 0.323, 13.981], [0.725, 10.343, 11.9], [1.691, 5.01, 18.343], [4.241, 1.837, 12.562], [5.14, 6.458, 17.84], [3.172, 0.717, 15.658], [1.157, 8.372, 16.308], [9.171, 7.127, 13.174], [9.869, 9.392, 15.649], [1.899, 5.076, 14.565], [6.063, 3.28, 13.111], [6.145, 4.303, 15.2], [4.94, 8.558, 13.816], [2.144, 2.88, 16.996], [7.874, 7.468, 15.69], [5.863, 9.923, 15.996], [8.483, 4.542, 12.876]]}, "notes_on_the_results": {"known_limit": "Where our DFT code holds a lanthanide's 4f shell in the core, it uses pslibrary's PAW files with an added f projector. That projector was set by agreement with VASP, so a repeat in VASP isn't wholly independent. "}, "run_times": ["melt and quench of 2 cells with the learned potential PET-MAD, 64 runs (163 atoms): 2,041 to 4,757 s each on 4 vCPUs (AMD EPYC, Intel Xeon).", "r²SCAN relaxation in our DFT code, 128 runs (163 atoms): 119 to 1,450 s each on 16 vCPUs (AMD EPYC, Intel Xeon).", "HSE06 single point in our DFT code, 4 runs (163 atoms): 458 to 1,595 s each on 16 vCPUs (AMD EPYC, Intel Xeon)."]}